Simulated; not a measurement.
{"step": "Mo((CH3)3CN)2(N(CH3)2)2* → Mo((CH3)3CN)2(N(CH3)2)* + N(CH3)2*", "covered_by": "O*, 8 in the cell, or 4.6 a nm²", "face": "Mo(110)", "about": "Part of a network of reactions for the thermal atomic layer deposition of Mo on itself. The slab was cut from the crystal at rev-vdW-DF2's lattice (a = 3.149 Å), and is 6.7 Å thick, with its lowest 50% of atoms held. In rev-vdW-DF2's tests of this slab with Cl, CO and an adatom, a finer k-mesh than the energies' moved an energy of adsorption by up to 0.03 eV (1.5%), a wider cell (where the site was the same) by 0.02 eV (0.8%), and more held layers by 0.02 eV (0.9%), where the percentages are of those energies' mean size. ", "method": "Plane-wave PAW DFT in our DFT code. rev-vdW-DF2 made the structures and vibrations, from starts that learned potentials proposed, and r²SCAN+rVV10, optB88-vdW and RPBE are single points on those structures. optB88-vdW is close kin to rev-vdW-DF2, so their agreement shows little. RPBE has no dispersion, so it binds large fragments too weakly, to the slab and to each other. A star marks what is adsorbed. Energies are electronic, with no zero-point energy unless they say so. PET-MAD ran with D3 dispersion. The slab is Mo100, with its lowest 50 atoms held, in a cell of 1.75 nm² by 25 Å, with a dipole correction. Its k-mesh is 2×2 shifted for structures and 3×3 for energies, which are extrapolated from a Gaussian smearing of 0.2 eV. Each energy had a search for lower electronic states. rev-vdW-DF2's also tested for a magnet, and the other methods have spin only where it found one. In a bond or a structure the slab's atoms are marked (s) and the layer's (l), and z is from the slab's highest atom under the layer alone. Atoms count as bonded within 1.22 times the sum of their covalent radii plus 0.1 Å, and hollows of different stacking aren't told apart. Wavenumbers are with the slab held still, so by the reduced mass the stretch of a bond to one of its atoms is too low, by up to about half where that atom is much the lighter. The layer is held still too, so the stretch of a heavy atom's bond to one of its light atoms can be several times too low. The layer's copies are spectators, and whatever the equation names is added to them. Every structure has that same count, which stay whole on the slab but are arranged anew, and its energy is taken against the layer alone, as its own search arranged it, which needn't be the lowest way. What is added can squeeze the spectators into the rest of a small cell, which can cost more than on a wide face at this coverage. Only a metal atom that is added, bare or in a complex, may bond to spectators, and not if one of its ligands is their like. Any other bond to one counts as another species, and so as another step. Whether such a layer would form, or last at a process's temperature, isn't tested here. Each reactant and product is at its lowest found, in a cell of its own with the whole layer. But Mo((CH3)3CN)2(N(CH3)2)2* was sought by landing the free molecule, so a lower form may lie behind a barrier. A path may pass through such a form, and the values still count from the given one.", "the_layer_alone_in_rev-vdW-DF2": {"copies_by_their_bonds": {"O to 3 Mo": 8}}, "search": "The learned potential PET-MAD began 18 scans and 40 guesses with the bonds half made, tried tops in 112 further arrangements of the spectators, and refined the lowest. DFT tried 4 of its lowest paths, and a lower one may exist. Moves between sites, of the spectators too, are taken to be faster than the step.", "known_errors": ["Against 15 barriers of small molecules on Ru, Rh, Ir and NiAl, derived from measurements (three are those of functionals that match molecular beams, one of them RPBE), the mean absolute error was 0.41 eV (46% of the mean size) in rev-vdW-DF2, 0.50 (55%) in r²SCAN+rVV10, 0.35 (39%) in optB88-vdW and 0.16 (18%) in RPBE. On average rev-vdW-DF2 put the 7 from the gas 0.56 eV (77%) too low, the 5 splittings on the surface 0.29 eV (31%) too low and the 3 recombinations 0.28 eV (22%) too high. In rev-vdW-DF2, 29 differences between them of over 0.2 eV (0.87 on average) were 58% off, and 86% had the right sign. So rev-vdW-DF2 missed our pass mark (0.2 eV and 25%, with differences under 50% off and 85% right in sign). RPBE met it. Trends between faces are barely tested. No measured case had a halogen, a precursor or a large ligand, or was on Mo or a silicide.", "In all 26 whole reactions that were checked against tabulated enthalpies (of metal halides, carbonyls and RuO₄), all four methods put the way from the gaseous precursor to the film too far uphill, by a mean 1.6 to 1.9 eV a molecule (47% to 57% of the mean size). Their spread doesn't show this error, and how it's shared among the steps is unknown.", "That check is of clean faces. Among spectators only two values were checked, water's binding among O on Ru and CO's barrier to burning among O on Rh (with 0.44 of a layer, against the measured 0.5), and the mean absolute error was 0.18 eV (20% of the mean size) in rev-vdW-DF2, 0.33 (37%) in r²SCAN+rVV10, 0.18 (21%) in optB88-vdW and 0.27 (30%) in RPBE. These are too few for a pass.", "A lower arrangement may exist. A fragment that is no step's reactant has seldom had such a start.", "Of 161 random states and tops on covered faces, a search twice as long from another seed found one lower by over 0.1 eV for 29 (18%), by 1.12 eV at most, and only a higher one for 25. It found one for 1 of the 2 that had none.", "In 14 random cases with no spin in the narrower cells, VASP's r²SCAN+rVV10 gave the saddles' heights over their two ends within 0.008 eV of this program's on average (1.0% of their mean size), and 0.04 eV at worst."], "outcome": "The top is a saddle that was converged on DFT's forces, with a negative curvature along its mode. DFT relaxations from its two sides gave the structures before and after it. Those could stop at 0.05 eV/Å, so either may be a shelf and no true minimum.", "top_above_the_reactants_eV": {"covered": {"rev-vdW-DF2": 0.6, "r²SCAN+rVV10": 0.61, "optB88-vdW": 0.59, "RPBE": 0.51, "range": "0.10 eV, 17% of their mean size (0.02 eV without RPBE)"}, "clean": {"rev-vdW-DF2": 0.71, "r²SCAN+rVV10": 0.74, "optB88-vdW": 0.68, "RPBE": 0.64}}, "top_above_the_free_molecule_eV": {"covered": {"rev-vdW-DF2": -3.49, "r²SCAN+rVV10": -4.11, "optB88-vdW": -3.59, "RPBE": 0.91, "range": "5.02 eV, 166% of their mean size (0.62 eV without RPBE)", "signs": "differ, but only by RPBE's"}, "clean": {"rev-vdW-DF2": -3.97, "r²SCAN+rVV10": -4.54, "optB88-vdW": -4.01, "RPBE": 0.21}}, "rise_of_the_top_from_the_clean_face_eV": {"rev-vdW-DF2": 0.48, "r²SCAN+rVV10": 0.43, "optB88-vdW": 0.42, "RPBE": 0.7, "range": "0.28 eV, 55% of their mean size (0.06 eV without RPBE)", "signs": "agree"}, "entrance": "PET-MAD pressed the molecule through the layer onto the slab and lifted it off in several ways, and DFT relaxed only the highest point of the lowest one or two, with the height of its centre held and springs that keep its bonds from stretching far, which can raise it. A point whose layer then moved by over 0.8 Å is passed over, so the easiest way in may be lower. It lay 2.3 Å from the slab, and at -0.56 eV against the free molecule in rev-vdW-DF2. So no clear barrier over the gas was seen, but the potential may hide one further in.", "rates": {"about": "By transition-state theory, at kT/h over the highest in free energy of the top and the two sides, with no tunnelling, diffusion or count of equivalent paths. Where two fragments meet, a constant is per site, and is to be multiplied by both coverages. The adsorbate's atoms vibrate harmonically on a rigid slab, with imaginary modes and those under 50 cm⁻¹ raised to that, which understates the entropy of what is loosely bound. They leave out the layer's own vibrations and the entropy of its arrangements. The products apart have no energy here, so no rise to them is counted.", "°C": [200, 300, 400], "forward": {"rev-vdW-DF2_zero_point_change_to_the_top_eV": -0.05, "rev-vdW-DF2_prefactor_over_the_top_at_300_°C_per_s": "1.1e+13", "log10_rate_constant_per_s": {"rev-vdW-DF2": [7.1, 8.2, 8.9], "r²SCAN+rVV10": [7.0, 8.1, 8.9], "optB88-vdW": [7.3, 8.3, 9.1], "RPBE": [8.0, 9.0, 9.6], "range": [1.0, 0.9, 0.7], "range_without_RPBE": [0.3, 0.2, 0.2]}}, "from_the_gas": {"about": "Of an ideal gas that is trapped at every collision, and then either leaves or takes this step, on 15 sites a nm². It assumes a free way to where the path begins, which may be a ready hole in the layer, so the real chance may be orders of magnitude lower.", "collisions_per_site_and_s_at_10_Pa": [4500.0, 4100.0, 3700.0], "log10_chance_per_collision_if_the_way_in_is_free": {"rev-vdW-DF2": [0.0, 0.0, 0.0], "r²SCAN+rVV10": [0.0, 0.0, 0.0], "optB88-vdW": [0.0, 0.0, 0.0], "RPBE": [-20.8, -19.1, -17.8], "range": [20.8, 19.1, 17.8], "range_without_RPBE": [0.0, 0.0, 0.0]}}}, "in_rev-vdW-DF2": {"apart": {"Mo((CH3)3CN)2(N(CH3)2)2*": "Mo to 4 Mo; N to 1 Mo (×4)"}, "along_the_path": {"before": {"eV_against_the_top_on_the_structures_mesh": -0.59, "parting_Mo1–N34_Å": 2.2, "bonded": "Mo to 4 Mo; N to 1 Mo (×4)"}, "top": {"eV_against_the_top_on_the_structures_mesh": 0.0, "parting_Mo1–N34_Å": 2.83, "bonded": "Mo to 4 Mo; N to 1 Mo (×3); N to 2 Mo"}, "after": {"eV_against_the_top_on_the_structures_mesh": -0.14, "parting_Mo1–N34_Å": 3.37, "bonded": "Mo to 4 Mo; N to 1 Mo (×3); H to 1 Mo; N to 2 Mo"}}, "at_the_top": {"bonds_to_the_slab_Å": {"Mo1–Mo(s)": [2.65, 2.69, 2.81, 2.83], "N15–Mo(s)": [1.99], "N29–Mo(s)": [2.01], "N34–Mo(s)": [2.24, 2.58], "N43–Mo(s)": [2.19]}, "own_bonds_Å": {"C2–C6": 1.54, "C6–C7": 1.54, "C6–C11": 1.54, "Mo1–N15": 2.05, "C6–N15": 1.49, "C16–C20": 1.54, "C20–C21": 1.54, "C20–C25": 1.54, "Mo1–N29": 2.04, "C20–N29": 1.49, "C30–N34": 1.47, "N34–C35": 1.47, "Mo1–N43": 2.16, "C39–N43": 1.46, "N43–C44": 1.47}, "bader_charge_e": -1.48, "bader_charges_e": {"Mo1": 1.08, "C2": 0.02, "C6": 0.34, "C7": 0.01, "C11": 0.02, "N15": -1.12, "C16": 0.02, "C20": 0.34, "C21": 0.02, "C25": 0.01, "N29": -1.13, "C30": 0.28, "N34": -1.11, "C35": 0.29, "C39": 0.27, "N43": -1.09, "C44": 0.28}, "work_function_eV": {"the_layer_alone": 5.01, "with_it": 3.76}, "wavenumbers_cm-1": "205i 48 63 70 78 92 105 113 122 136 148 173 181 186 188 191 201 202 210 210 226 228 238 241 256 258 263 271 276 292 298 304 318 334 357 362 371 372 401 408 444 485 488 510 520 521 525 529 545 762 769 882 886 886 887 892 896 907 917 925 928 990 993 995 999 1003 1012 1051 1070 1096 1100 1104 1113 1137 1141 1169 1173 1174 1181 1187 1189 1326 1329 1332 1336 1343 1355 1359 1361 1364 1385 1397 1400 1408 1410 1415 1417 1420 1421 1424 1427 1431 1436 1436 1443 1445 1451 1455 1465 1473 1482 2774 2802 2812 2840 2872 2873 2889 2890 2895 2905 2915 2917 2921 2925 2940 2948 2949 2980 2984 2985 2989 3003 3009 3009 3021 3052 3066 3069 3074 3101", "to_the_nearest_spectators_Å": ["H18–O(l) 2.36", "H4–O(l) 2.38", "H46–O(l) 2.39"], "structure_Å": "Mo1 0.00 0.00 2.04; C2 -2.20 3.30 3.60; H3 -2.97 3.66 4.30; H4 -2.38 3.81 2.64; H5 -1.23 3.62 4.00; C6 -2.32 1.77 3.45; C7 -1.70 1.12 4.71; H8 -1.83 0.03 4.71; H9 -2.17 1.52 5.62; H10 -0.62 1.34 4.76; C11 -3.83 1.48 3.40; H12 -4.08 0.41 3.32; H13 -4.28 2.00 2.53; H14 -4.31 1.87 4.30; N15 -1.62 1.24 2.24; C16 3.79 -0.99 3.65; H17 3.79 0.10 3.81; H18 4.41 -1.20 2.76; H19 4.28 -1.45 4.51; C20 2.37 -1.58 3.49; C21 2.58 -3.10 3.49; H22 1.66 -3.69 3.48; H23 3.15 -3.39 4.39; H24 3.19 -3.40 2.62; C25 1.53 -1.15 4.70; H26 1.98 -1.49 5.64; H27 0.51 -1.56 4.65; H28 1.45 -0.05 4.75; N29 1.70 -1.10 2.25; C30 0.83 3.35 2.52; H31 0.58 2.97 3.53; H32 -0.16 3.57 2.05; H33 1.39 4.29 2.64; N34 1.57 2.34 1.76; C35 2.77 2.02 2.55; H36 2.48 1.67 3.57; H37 3.44 2.90 2.68; H38 3.35 1.19 2.10; C39 -0.64 -3.08 2.57; H40 0.35 -3.25 2.10; H41 -1.34 -3.90 2.31; H42 -0.49 -3.13 3.67; N43 -1.20 -1.79 2.15; C44 -2.53 -1.73 2.76; H45 -2.47 -1.78 3.86; H46 -3.04 -0.81 2.47; H47 -3.14 -2.60 2.43; Mo(s) -1.77 1.25 0.26; Mo(s) -1.01 -1.41 -0.01; Mo(s) 0.93 1.27 -0.10; Mo(s) 1.77 -1.30 0.25; Mo(s) 2.75 3.76 -0.05; O(l) 5.87 -0.36 1.11; O(l) -4.00 4.66 1.13; O(l) -4.96 -0.48 1.09"}}, "notes": ["In RPBE the reactant lies above the free molecule at this structure, so barriers and rates from that state mean little there."], "run_times": ["a search for a fragment's layers with the learned potential PET-MAD (137 atoms): 3,365 s on 16 vCPUs (AMD EPYC).", "anneals by molecular dynamics, and relaxations with a learned potential, and not DFT (108 atoms): 168 s on one shared H100.", "relaxations with a learned potential, and not DFT (108 atoms): 2 s on one shared H100.", "rev-vdW-DF2 relaxation of a slab in our DFT code, 4 runs (108 atoms): 84 to 111 s each on 16 vCPUs (AMD EPYC).", "rev-vdW-DF2 single point on a slab in our DFT code, with a search for lower electronic states, 3 runs (108 atoms): 52 to 416 s each on 16 vCPUs (AMD EPYC).", "a search for a fragment's poses with the learned potential PET-MAD (147 atoms): 1,526 s on 16 vCPUs (AMD EPYC).", "a search for a step's saddles with the learned potential PET-MAD, 2 runs (147 to 155 atoms): 1,237 to 3,018 s each on 16 vCPUs (AMD EPYC).", "a search for a fragment's poses among spectators with the learned potential PET-MAD (155 atoms): 2,257 s on 16 vCPUs (AMD EPYC).", "rev-vdW-DF2 search for a saddle and its ends in our DFT code, with the learned potential PET-MAD choosing the steps (155 atoms): 3,281 s on 16 vCPUs (AMD EPYC).", "r²SCAN+rVV10 single point on a slab in our DFT code, with a search for lower electronic states, 2 runs (108 to 155 atoms): 329 to 346 s each on 16 vCPUs (AMD EPYC).", "optB88-vdW single point on a slab in our DFT code, with a search for lower electronic states, 2 runs (108 to 155 atoms): 77 to 171 s each on 16 vCPUs (AMD EPYC).", "RPBE single point on a slab in our DFT code, with a search for lower electronic states, 2 runs (108 to 155 atoms): 117 to 122 s each on 16 vCPUs (AMD EPYC).", "a run of our DFT code that needed more memory (155 atoms): 283 s on 16 vCPUs (AMD EPYC).", "rev-vdW-DF2 single point on a slab in our DFT code, with a search for lower electronic states (155 atoms): 408 s on 32 vCPUs (AMD EPYC).", "rev-vdW-DF2 force constants of an adsorbate by finite differences in our DFT code, 8 runs (155 atoms): 1,549 to 2,025 s each on 16 vCPUs (AMD EPYC)."]}